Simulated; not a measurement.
{"formula": "Y3Pd2AgIn3", "space_group": "P-62m", "property": "electric field gradients and quadrupole couplings", "method": {"name": "r²SCAN", "program": "our DFT code", "known_error": "In our tests on 74 crystals, 83 quadrupole couplings of various elements lay typically 10% from the measured ones, and within 25% four times in five, though small ones can be far off."}, "notes": ["The gradients are for atoms at rest. Vzz is the tensor's principal value of largest size. A coupling is the size of eQVzz/h, for the isotope's tabulated quadrupole moment Q (Stone, IAEA, INDC(NDS)-0833, 2021).", "Spin–orbit coupling is left out, which can move the gradients at and beside In. In our tests it moved some heavy elements' by next to nothing, and Bi's in Bi₂Se₃ by over half.", "The gradient at Pd is what is left of large parts that cancel. In our repeats of gradients over 0.3 × 10²¹ V/m² that passed our other checks, our DFT code's and VASP's sizes differed by over a quarter at 3 of 36 sites of Pd and 12 of 55 of Pt."], "caution": "Some of these results are doubtful; see the notes after them.", "structure": {"cell": {"a": 7.822, "c": 3.765}, "sites": [["Y", "3f", 0.4078, 0, 0], ["Pd", "2d", "1/3", "2/3", 0.5], ["Ag", "1a", 0, 0, 0], ["In", "3g", 0.7312, 0, 0.5]], "relaxed_in": "r²SCAN", "starting_structure": "a calculated one from the Open Quantum Materials Database"}, "values": {"sites": {"Y": {"Vzz_1e21_V_per_m2": 3.54, "asymmetry": 0.28}, "Pd": {"Vzz_1e21_V_per_m2": 15.6, "asymmetry": 0.0, "isotope": "105Pd", "quadrupole_coupling_size_MHz": 249, "highest_NQR_line_MHz": 74.7}, "Ag": {"Vzz_1e21_V_per_m2": 5.26, "asymmetry": 0.0}, "In": {"Vzz_1e21_V_per_m2": -10.8, "asymmetry": 0.35, "Vzz_axis": "at right angles to c", "isotope": "115In", "quadrupole_coupling_size_MHz": 202, "highest_NQR_line_MHz": 33.4}}}, "ground_state": {"method": "r²SCAN", "program": "our DFT code", "energy_above_hull_meV_per_atom": 0, "magnetic_order": "none"}, "notes_on_the_results": {"notes": ["By Löwdin's projections, In's p orbital along the axis of Vzz holds 0.96 electrons, and the two across it 0.79 each on average. These counts move charge from anions to cations, so they compare only between sites with like neighbours, and to about 0.03 electron. In our tests an imbalance of under 0.2 electron followed the gradient poorly.", "At Y, Pd and Ag, a coarser mesh of k-points may change the gradient by up to a quarter, or by 0.04 × 10²¹ V/m² where it is small."]}, "run_times": {"this_property": ["Our DFT code, r²SCAN single point with electric field gradients (9 atoms, 2,662 k-points): 29 s on 16 vCPUs (AMD EPYC).", "Our DFT code, r²SCAN single point with electric field gradients (9 atoms, 1,088 k-points): 36 s on 4 vCPUs (AMD EPYC).", "Our DFT code, r²SCAN single point (9 atoms, 637 k-points): 38 s on 4 vCPUs (AMD EPYC).", "Together these used 13 vCPU-minutes."]}}